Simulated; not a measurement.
{"formula": "Y2HfAs3", "space_group": "I4/mmm", "property": "electric field gradients and quadrupole couplings", "method": {"name": "r²SCAN", "program": "dft", "known_error": "In our tests on 74 crystals, 83 quadrupole couplings of various elements lay typically 10% from the measured ones, and within 25% four times in five, though small ones can be far off."}, "notes": ["The gradients are for atoms at rest. Vzz is the tensor's principal value of largest size. A coupling is the size of eQVzz/h, for the isotope's tabulated quadrupole moment Q (Stone, IAEA, INDC(NDS)-0833, 2021). A site's number counts its element's sites in the structure's order.", "Spin–orbit coupling is left out, which can move the gradients at and beside Hf. In our tests it moved some heavy elements' by next to nothing, and Bi's in Bi₂Se₃ by over half."], "caution": "Some of these results are doubtful; see the notes after them.", "values": {"sites": {"Y": {"Vzz_1e21_V_per_m2": 2.18, "asymmetry": 0.0}, "Hf": {"Vzz_1e21_V_per_m2": -16.1, "asymmetry": 0.0, "isotope": "177Hf", "quadrupole_coupling_size_MHz": 1312, "highest_NQR_line_MHz": 281}, "As1": {"Vzz_1e21_V_per_m2": -7.21, "asymmetry": 0.0, "Vzz_axis": "along c (towards a neighbouring Y)", "isotope": "75As", "quadrupole_coupling_size_MHz": 54.2, "highest_NQR_line_MHz": 27.1}, "As2": {"Vzz_1e21_V_per_m2": 2.37, "asymmetry": 0.0, "Vzz_axis": "along c (along its bonds to Hf and Y)", "isotope": "75As", "quadrupole_coupling_size_MHz": 17.8, "highest_NQR_line_MHz": 8.91}}}, "structure": {"cell": {"a": 4.013, "c": 16.936}, "sites": [["Y", "4e", 0, 0, 0.3328], ["Hf", "2a", 0, 0, 0], ["As", "2b", 0, 0, 0.5], ["As", "4e", 0, 0, 0.1607]], "relaxed_in": "r²SCAN", "starting_structure": "a calculated one from the Alexandria database"}, "ground_state": {"method": "r²SCAN", "program": "dft", "energy_above_hull_meV_per_atom": 51, "magnetic_order": "none"}, "notes_on_the_results": {"notes": ["By Löwdin's projections, As1's p orbital along the axis of Vzz holds 1.35 electrons, and the two across it 1.32 each on average; As2's p orbital along the axis of Vzz holds 1.34 electrons, and the two across it 1.35 each on average. These counts move charge from anions to cations, so they compare only between sites with like neighbours, and to about 0.03 electron. In our tests an imbalance of under 0.2 electron followed the gradient poorly.", "At Y and Hf, a coarser mesh of k-points may change the gradient by up to a quarter, or by 0.04 × 10²¹ V/m² where it is small."]}, "run_times": {"this_property": ["r²SCAN single point with electric field gradients (6 atoms, 3,087 k-points): 16 s on 16 vCPUs (Intel Xeon).", "r²SCAN single point with electric field gradients (6 atoms, 1,600 k-points): 48 s on 4 vCPUs (Intel Xeon).", "r²SCAN single point (6 atoms, 576 k-points): 20 s on 4 vCPUs (Intel Xeon).", "Together these used 8.8 vCPU-minutes."]}}